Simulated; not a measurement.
{"formula": "TbRhO3", "space_group": "Pnma", "property": "large polarons", "method": {"name": "r²SCAN, by Fröhlich's model and Feynman's solution of it, from the band masses, the Born charges and the vibrations at Γ", "program": "our DFT code", "known_error": "In our tests on six simple semiconductors and halides, the electrons' coupling lay within 20% of the value that follows from measurements in five (listed by Devreese, arXiv:cond-mat/0004497) and was half of it in CuCl (whose measured phonon we took from memory), and holes, edges of d or f bands and compounds of Pb, Bi or Po weren't tested; none of those tests used our PAW files with 4f in the core."}, "notes": ["With 4f held in the core, the band edges are those of the other electrons, and the real crystal may have a 4f level between them.", "Masses are in electron masses, at the polar phonons' energy from each band edge, and α is the Fröhlich coupling. The model leaves out short-range forces, which can trap a carrier whatever its α.", "Here k is in the reciprocal vectors of the cell that is given.", "The remaining notes are on the crystal's structure and ground state.", "Tb is calculated as trivalent, with its 4f electrons held in the core, so their moment and levels are left out. Its PAW file is pslibrary's, regenerated with an added f projector that was set by agreement with VASP.", "Tb's filled 4f level can really lie above the anions' bands, and narrow the gap greatly.", "In our tests on compounds of Rh, Ir, Pd, Pt or Au with oxygen or a halogen, the gap in r²SCAN was typically 30 to 50% narrower than HSE06's, which may itself be too wide."], "caution": "Some of these results are doubtful; see the notes after them.", "structure": {"cell": {"a": 5.774, "b": 7.596, "c": 5.228}, "sites": [["Tb", "4c", 0.0844, 0.25, 0.4696], ["Rh", "4a", 0, 0, 0], ["O", "4c", 0.4519, 0.25, 0.6298], ["O", "8d", 0.191, 0.5599, 0.6772]], "relaxed_in": "r²SCAN", "starting_structure": "a measured one from the Crystallography Open Database"}, "values": {"electron_frohlich_coupling": null, "electron_polaron_binding_meV": null, "electron_polaron_mass_m_e": null, "hole_frohlich_coupling": 1.54, "hole_polaron_binding_meV": 70, "hole_polaron_mass_m_e": 2.9, "mean_longitudinal_polar_phonon_meV": 44}, "ground_state": {"method": "r²SCAN", "program": "our DFT code", "energy_above_hull_meV_per_atom": 0, "magnetic_order_without_4f_moments": "none"}, "notes_on_the_results": {"notes": ["ε∞ is 8.45 and ε₀ is 17.0, and 1/ε∞ − 1/ε₀, as a mean over directions, is 0.0597. The longitudinal polar modes that screen most lie between 23 and 80 meV. One mean stands for them only roughly.", "Electrons, at Γ: by our interpolation, one of their bands is flat, or curves the other way, in some direction, so no mass is given, and the model isn't applied.", "Holes, at Γ: the conductivity mass is 2.2, and α uses ⟨√m⟩² = 2.0. Summed over the polar modes, α is 1.54, and with a mean phonon of 44 meV the length √(ħ/2mω) is 6.5 Å. The polaron is bound by 69.7 meV, and its mass is 2.9. Another valley at the zone-boundary point k = (0.5, 0, 0.5), 0.08 eV further from the gap, is left out.", "Each band within 0.12 eV of an edge is calculated out to 0.4 Å⁻¹ from it, and interpolated smoothly between the calculated directions. The conductivity mass is from the carriers' mean squared speed in those bands, by Boltzmann's weights. Their kT is set to two fifths of the phonons' energy, so that a parabolic band's current would be carried at that energy.", "For the coupling and the range of masses, a band is taken as a parabola in each direction, which understates α and the polaron's mass where it flattens further out. Where it doesn't reach the phonons' energy, the parabola is fitted where it comes nearest to that, and is rough. In the coupling, a split-off band counts by its Boltzmann factor at 300 K, or is left out if it's over 0.04 eV away and flat in some direction. A polaron's mass is the conductivity mass times the factor that Feynman's whole solution gives for the ellipsoid that best fits its band.", "With so narrow a calculated gap, ε∞ and a light band's mass can be far off, and the polarons' values with them."]}, "run_times": {"this_property": ["Our DFT code, r²SCAN DFPT Γ-point phonons, permittivity and Born charges with their ground state (20 atoms, 96 k-points, 384-point k-mesh for the field's response in a reduced basis): 11 min on 16 vCPUs (AMD EPYC).", "Our DFT code, r²SCAN single point with band energies (20 atoms, 54 k-points, bands at 56 k-points): 13 s on 16 vCPUs (Intel Xeon).", "Our DFT code, r²SCAN single point with band energies, 4 runs (20 atoms, 54 k-points): from 11 s (bands at 14 k-points) to 13 s (bands at 11 k-points) on 4 vCPUs (Intel Xeon), summing to 48 s.", "Together these used 3.1 vCPU-hours."]}}